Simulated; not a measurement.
{"formula": "BaMgAg2Zn2", "space_group": "P-3m1", "property": "Bader charges", "method": {"name": "r²SCAN, with Bader's analysis of the density", "program": "our DFT code", "known_error": "In our tests on over 100 crystals, our DFT code's and VASP's mean charges of an element differed by 0.01 e in the median, and by about 0.3 e at most, in perchlorates, where our DFT code's match a calculation with all the electrons."}, "notes": ["A Bader charge is not an oxidation state: in a salt it's usually smaller, and in an alloy it also counts how the atoms share the space.", "Our own script averages the atoms' charges, and gives any maximum of the density on a bond between two like atoms of a non-metal or metalloid to those atoms.", "Electrons between the atoms, as in an electride, count as an atom's unless the density has a maximum there."], "values": {"mean_charges_e": {"Ba": 1.25, "Mg": 1.53, "Ag": -1.02, "Zn": -0.37}, "mean_basin_volumes_Å3": {"Ba": 30.2, "Mg": 7.0, "Ag": 28.6, "Zn": 22.5}}, "structure": {"cell": {"a": 4.58, "c": 7.675}, "sites": [["Ba", "1a", 0, 0, 0], ["Mg", "1b", 0, 0, 0.5], ["Ag", "2d", "1/3", "2/3", 0.3262], ["Zn", "2d", "1/3", "2/3", 0.6824]], "relaxed_in": "r²SCAN", "starting_structure": "a calculated one from the Alexandria database"}, "ground_state": {"method": "r²SCAN", "program": "our DFT code", "energy_above_hull_meV_per_atom": 34, "magnetic_order": "none"}, "run_times": {"this_property": ["Our DFT code, r²SCAN single point with Bader charges (6 atoms, 847 k-points): 20 s on 4 vCPUs (AMD EPYC)."]}}